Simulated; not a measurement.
{"formula": "Cu3Ni(OH)6Cl2", "space_group": "R-3m", "property": "magnetic ordering temperature, exchange couplings and magnons", "method": {"name": "r²SCAN+U (U = 3 eV on Cu and 2.4 eV on Ni) fit to collinear orders' energies, with a classical Monte Carlo", "program": "The DFT code and UppASD 6.0.2", "known_error": "On oxides and fluorides with a U it was mostly too low, and came within a quarter of the measured ordering temperature for 7 of 9 in our first test but only 1 of 11 in a second, where it gave 0.1 to 2 times the measured one, and it was far too high for a ferromagnetic iodide."}, "notes": ["These values belong to the calculated collinear order, which may well not be the real one, and another order would have others.", "The couplings are from the energies of collinear orders, with the relaxed crystal held. 14 runs were made, in cells of up to 36 atoms. The k-meshes have 24 to 64 points. The order's distortion, which is averaged out of the structure, is left out of these runs too. It lowers the calculated order, so the model can understate that order's stability and its ordering temperature.", "Without a U, this fit gave KCuF₃ five times its measured temperature, so with spins on Cu its temperatures may be far too high.", "The model leaves out anisotropy, which can hold a collinear order against a small gain.", "The Curie–Weiss temperature is much rougher than an ordering temperature, and can have the wrong sign where couplings compete.", "A coupling's neighbours are the number of such pairs that an atom of its first site has, on average.", "With a U the couplings and magnons may still be too strong. Classical spins order too low, which can hide that in the temperature.", "The remaining notes are on the crystal's structure and ground state.", "A non-collinear magnetic order, of which none was calculated, may be lower.", "In our tests on ten oxides and oxychlorides of divalent Cu, the gap in r²SCAN with a U missed measured ones by 0.4 eV on average, and was from 1.0 too narrow to 0.4 too wide.", "r²SCAN+U can choose the wrong magnetic order, or give one to a crystal that really has none.", "Where Cu is beyond divalent, the gap and the moments can be false: r²SCAN with a U gave both to LaCuO₃, whose films are paramagnetic metals (Wang et al., arXiv:2504.07369, 2025)."], "caution": "Some of these results are doubtful; see the notes after them.", "values": {"neel_temperature_K": null, "mean_field_temperature_K": null, "curie_weiss_temperature_K": -26, "model_keeps_the_order": false, "magnon_bandwidth_meV": null, "mean_spins_with_what_they_induce_μB": {"Cu": 1.0, "Ni": 2.0}, "chief_couplings": [{"pair": "Cu–Ni", "distance_Å": 3.03, "neighbours": 2, "spins": "33% opposed", "J_meV": 1.44}, {"pair": "Cu–Cu", "distance_Å": 3.43, "neighbours": 4, "spins": "67% opposed", "J_meV": -6.45}, {"pair": "Cu–Cu", "distance_Å": 5.95, "neighbours": 4, "spins": "33% opposed", "J_meV": -0.08}, {"pair": "Cu–Cu", "distance_Å": 6.06, "neighbours": 2, "spins": "67% opposed", "J_meV": -0.47}]}, "structure": {"cell": {"a": 6.865, "c": 13.764}, "sites": [["Cu", "9d", 0.5, 0, 0.5], ["Ni", "3a", 0, 0, 0], ["O", "18h", 0.1261, 0.8739, 0.1047], ["H", "18h", 0.1327, 0.8673, 0.5915], ["Cl", "6c", 0, 0, 0.3088]], "relaxed_in": "r²SCAN+U (U = 3 eV on Cu and 2.4 eV on Ni)", "starting_structure": "a calculated one from the Materials Project"}, "ground_state": {"method": "r²SCAN+U", "program": "dft", "energy_above_hull_meV_per_atom": 0, "magnetic_order": "antiferromagnetic"}, "notes_on_the_results": {"notes": ["They are fitted to E = −Σ J e·e over pairs of unit vectors, so a positive J favours parallel spins. There are 7 couplings, out to 6.1 Å, which take in those of longer bonds. Of the couplings, 3 are too small to tell from none, and taken as none. The fit misses the energies by 0.05 meV per spin, where those energies span 16 meV per spin.", "All of one atom's couplings add up to: Cu +9.77, Ni +2.89 meV. In such a sum each counts as positive where it favours this order. In the model, parallel spins lie 12 meV per spin above this order, with the structure held.", "Cooled in UppASD, the model ends in a spiral or canted state, 1.3 meV per spin below this order. That gain is 24.4% of the cooled state's energy. In that state the Cu–Cu pairs at 3.43 Å that are parallel in this order have a mean cosine of −0.49, and the Cu–Cu pairs at 3.43 Å that are opposed in this order have a mean cosine of −0.49.", "In a classical Monte Carlo (UppASD) the cooled state orders at 9.4 K, against 54 K in mean field. Since that state isn't the collinear order that was calculated, neither of its temperatures is given as a value.", "With the same couplings, quantum spins that all had one S would have mean-field and Curie–Weiss temperatures (S + 1)/S times as large as these classical ones. But the model's moments differ in size, and if the real spins do too, no such factor holds.", "The remaining notes are on the crystal's structure and ground state.", "In its magnetic order, a distortion shifts atoms by up to 0.01 Å, which is averaged out in the structure that is given."]}, "run_times": {"this_property": ["r²SCAN+U single point, 9 runs (36 atoms, spin-polarised): from 11 s (30 k-points) to 24 s (24 k-points) on 16 vCPUs (AMD EPYC), summing to 2.5 min.", "r²SCAN+U single point, 5 runs (spin-polarised): from 13 s (18 atoms, 4×4×4 k-mesh) to 31 s (36 atoms, 36 k-points) on 4 vCPUs (AMD EPYC), summing to 1.8 min.", "UppASD, classical Heisenberg Monte Carlo temperature scan with the model's ground state (8 spins and 42 couplings per cell, supercells of some thousands of spins): 30 s on 16 vCPUs (AMD EPYC).", "Together these used 55 vCPU-minutes."]}}